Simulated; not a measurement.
{"material": "amorphous As₁₆In₈Te₇₆", "family": "selector and phase-change alloys", "design": {"base": "Te", "second": "In", "second_percent": 8, "third": "As", "third_percent": 16, "fourth": null, "fourth_percent": 0}, "nominal_atomic_percent": {"As": 16.0, "In": 8.0, "Te": 76.0}, "method": "One cell of this glass. A learned potential (a NEP) made a melt of about 100 atoms at 1400 K. The DFT code then cooled it on r²SCAN+rVV10's own forces, from 1200 to 300 K at 14 K/ps under 0.3 GPa, at Γ, with large-core PAW datasets, a cutoff of 300 eV, a smearing of 0.15 eV, steps of 12 fs and a loose convergence of the electrons. It then relaxed the atoms and the volume at 0 K, with its usual datasets. One cell's values scatter about the glass's. The load was chosen to bring six trial glasses near their measured densities when a learned potential cooled them. So fast a quench leaves more disorder than a real glass has, and the composition may really crystallise or unmix. The DFT code calculated the cells in r²SCAN+rVV10 at Γ, without spin. A cell counts as relaxed if no force is over 0.15 eV/Å. A learned potential proposes how the ions follow a strain or a field, and directions in which it slides are pinned. That can leave one cell's modulus a fifth too high. The moduli are Voigt's averages, an upper bound. Neighbours are counted within 0.4 Å of the sum of their covalent radii but not across four-membered rings, and their means are over the atoms. The mean bond length averages each kind of bond's median. The formation energy is from the elements' crystals, in the same build and at the same cutoff but on their own k-meshes, with no correction. The electrons' responses are plain r²SCAN's. ε∞ and the Born charges are by perturbation theory, on a shifted 2×2×2 mesh. The spectrum is the DFT code's, of independent electrons on a 2×2×2 mesh, with the empty bands raised by HSE06's shift. Tauc's line is fitted where α is 100,000 to 400,000 per cm. The index is at 1550 nm, from that spectrum alone. The index leaves out the defects' absorption, below the Tauc gap or under 0.25 eV in r²SCAN. From that cut up to the foot of the range of Tauc's fit, or to 0.2 eV above the cut if that is higher, ε₂ is capped by a curve of Tauc's form, (1 − cut/E)², which is scaled to meet the spectrum there, so that ε₂ falls to zero with no step. That shape is a choice. The cut, and the share of ε₂ that the cap keeps, are the whole glass's. A nearly gapless cell's index can be a fifth from the others'. In plain r²SCAN this cell's gap is 0.78 eV at Γ, but 0.58 eV on the spectrum's mesh, so a gap at Γ overstates its band gap.", "check_against_measurements": "None of these values has been checked against measurements.", "atoms_in_the_cell": {"As": 16, "In": 8, "Te": 76}, "density_g_per_cm3": 5.58, "youngs_modulus_gpa": null, "mean_coordination": 2.6, "mean_bond_length_angstrom": 2.78, "formation_energy_ev_per_atom": 0.037, "static_dielectric_constant": 31.549, "refractive_index": 4.213, "tauc_gap_ev": 0.843, "bulk_modulus_gpa": null, "shear_modulus_gpa": null, "electronic_dielectric_constant": 15.83, "hse06_gap_between_levels_at_gamma_ev": 1.09, "failures": [], "structure_relaxed_by_dft": {"cubic_cell_side_angstrom": 15.206, "positions_angstrom": {"As": [[6.092, 5.484, 12.766], [8.991, 9.88, 15.121], [11.161, 11.072, 14.835], [3.564, 10.771, 8.386], [8.934, 10.382, 11.79], [6.836, 14.766, 6.98], [13.186, 2.94, 3.402], [9.963, 3.437, 8.258], [6.681, 4.396, 14.913], [1.91, 13.081, 10.86], [0.74, 7.867, 14.389], [15.071, 9.71, 13.056], [0.373, 10.073, 0.277], [4.272, 11.135, 6.03], [6.489, 5.286, 8.318], [3.614, 5.399, 13.031]], "In": [[12.437, 14.156, 10.761], [6.3, 12.526, 9.793], [1.669, 3.145, 4.669], [2.491, 11.347, 14.512], [8.427, 2.704, 4.707], [4.449, 1.332, 12.04], [3.452, 14.58, 1.87], [4.823, 4.397, 3.571]], "Te": [[13.769, 9.429, 4.141], [7.47, 2.941, 7.548], [3.488, 13.588, 5.479], [11.703, 10.889, 2.197], [7.897, 13.337, 0.942], [13.39, 7.457, 8.169], [1.84, 2.238, 12.203], [12.253, 11.359, 10.035], [7.733, 9.874, 3.546], [9.776, 6.032, 8.52], [3.448, 8.247, 7.808], [5.759, 8.162, 4.344], [0.139, 3.706, 2.007], [2.855, 10.79, 11.759], [8.416, 2.201, 11.316], [4.349, 2.581, 5.792], [13.131, 4.276, 13.929], [2.56, 5.949, 4.337], [14.212, 13.08, 12.703], [6.059, 13.146, 14.062], [2.715, 14.225, 14.313], [9.688, 8.471, 2.086], [2.106, 10.007, 4.236], [12.426, 11.93, 7.281], [6.748, 1.318, 13.844], [3.377, 7.852, 13.972], [7.838, 6.926, 6.534], [12.896, 6.226, 11.923], [4.18, 14.436, 9.994], [1.153, 12.696, 4.045], [4.352, 7.705, 1.612], [6.291, 10.217, 11.41], [5.137, 10.823, 0.301], [6.96, 0.209, 4.443], [10.19, 13.539, 14.659], [0.615, 0.169, 8.628], [4.832, 12.282, 2.752], [9.357, 14.692, 7.742], [6.864, 8.702, 8.785], [0.022, 6.429, 2.429], [8.601, 14.096, 10.363], [9.356, 4.478, 14.739], [5.582, 1.256, 1.335], [1.2, 11.941, 8.572], [11.512, 8.226, 5.147], [3.984, 4.719, 7.706], [13.641, 12.961, 2.056], [3.574, 6.654, 10.501], [1.251, 2.731, 9.472], [11.702, 5.09, 3.451], [0.436, 9.169, 6.305], [14.894, 3.256, 6.647], [13.071, 0.382, 8.431], [7.54, 4.843, 3.218], [1.31, 0.533, 3.265], [9.78, 1.197, 2.265], [6.741, 12.103, 6.947], [12.811, 14.198, 4.397], [12.259, 1.656, 1.286], [9.472, 4.711, 12.019], [13.207, 2.608, 11.617], [10.976, 2.848, 5.875], [0.791, 6.233, 11.14], [3.745, 3.31, 1.159], [6.658, 7.048, 0.242], [0.026, 6.142, 6.52], [10.333, 10.625, 6.087], [12.633, 6.505, 1.181], [9.501, 9.822, 9.3], [12.627, 8.658, 13.288], [15.171, 14.832, 14.583], [10.098, 14.206, 4.111], [11.117, 0.977, 12.403], [5.826, 3.592, 10.802], [0.016, 8.568, 9.941], [9.201, 8.15, 13.152]]}}, "notes_on_the_results": {"why_null": "Values of youngs_modulus_gpa, bulk_modulus_gpa and shear_modulus_gpa that aren't known to be sound are left out."}, "run_times": ["melt and quench on a learned NEP in LAMMPS, and an anneal on PET-MAD-S 1.6, of which only 4 hot melts are used here, 6 runs (100 atoms): 599 to 1,114 s each on 4 vCPUs (AMD EPYC, Intel Xeon).", "r²SCAN+rVV10 dynamics in the DFT code, for one of a quench's four stages, 16 runs (100 atoms): 165 to 229 s each on one H100.", "r²SCAN+rVV10 relaxation, 4 runs (100 atoms): 120 to 371 s each on 8 vCPUs (AMD EPYC).", "r²SCAN optical spectrum and HSE06 levels in the DFT code, 4 runs (100 atoms): 167 to 209 s each on 16 vCPUs (AMD EPYC).", "r²SCAN+rVV10 elastic constants in the DFT code, with the ions' moves proposed by the learned potential PET-MAD-S 1.6, 4 runs (100 atoms): 201 to 324 s each on 16 vCPUs (AMD EPYC, Intel Xeon).", "r²SCAN response to a field in the DFT code, 4 runs (100 atoms): 25 to 31 s each on one H100.", "r²SCAN+rVV10 force constants in the DFT code, along moves proposed by the learned potential PET-MAD-S 1.6, 4 runs (100 atoms): 152 to 188 s each on 16 vCPUs (AMD EPYC, Intel Xeon)."]}